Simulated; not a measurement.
{"formula": "Ag2CdSnS4", "space_group": "Pc", "property": "point defect", "of": {"defect": "Ag vacancy", "site": ["Ag", "2a", 0.2629, 0.3293, 0.7515]}, "method": {"name": "HSE06 supercell at one k-point, with the atoms held where r²SCAN+rVV10 left them after a search in PBEsol, and corrected for its size", "program": "VASP 6.6.1, with our DFT code for the band gap and the permittivities, and pydefect 0.10.1 for the correction"}, "notes": ["A shallow level's depth isn't the hybrid's own, since the model takes its mass and permittivity from the study in r²SCAN.", "The remaining notes are on the crystal's structure and ground state.", "r²SCAN+rVV10 puts Cu's and Ag's filled d levels too high, so such a compound's gap is typically 0.6 to 1.1 eV too narrow, and can close."], "caution": "Some of these results are doubtful; see the notes after them.", "structure": {"cell": {"a": 6.73, "b": 7.037, "c": 10.608, "beta": 129.5}, "sites": [["Ag", "2a", 0, 0.1566, 0], ["Ag", "2a", 0.2629, 0.3293, 0.7515], ["Cd", "2a", 0.7474, 0.324, 0.2448], ["Sn", "2a", 0.4981, 0.1742, 0.4981], ["S", "2a", 0.1353, 0.3306, 0.2552], ["S", "2a", 0.3736, 0.1474, 0.9961], ["S", "2a", 0.6271, 0.3324, 0.7421], ["S", "2a", 0.8579, 0.1781, 0.5]], "relaxed_in": "r²SCAN+rVV10", "starting_structure": "a calculated one from the Open Quantum Materials Database"}, "values": {"host_band_gap_eV": 1.58, "stable_charges": [0, -1], "further_charges_may_be_stable": true, "transition_levels": [{"charges": "0/-1", "above_valence_band_eV": 0.1, "below_conduction_band_eV": 1.48, "kind": "shallow acceptor"}]}, "ground_state": {"method": "r²SCAN+rVV10", "program": "our DFT code", "energy_above_hull_meV_per_atom": 6, "magnetic_order": "none"}, "notes_on_the_results": {"notes": ["Charges from +1 to −1 were calculated, in a supercell of 48 atoms whose images lie 9.7 Å apart. There, at one mean-value k-point, away from Γ, VASP relaxed nine defect structures with PBEsol, and then, with r²SCAN+rVV10, the best at each charge that the defect held. A relaxation stops, often at its first step in the second functional, once it is predicted to gain under 4 meV more in the first or 8 meV in the second, and that gain is counted. One that runs out of steps may have up to 50 meV left. The size correction (after Kumagai and Oba) uses a static permittivity of 9.1 to 9.5 by axis. Of two sites it is on the one that is lowest at a charge of −1, by 0.01 eV in PBEsol. Its other charges were started only there, and on another site its levels may differ.", "VASP then ran HSE06 on three of the defect's structures and on the perfect cell, with the atoms held. Those are the states that were stable in r²SCAN or might become so, and the hybrid hasn't tested any other charge. The valence-band top is the perfect cell's highest level, moved by r²SCAN's step from its k-point to the true top, and the gap of 1.6 eV is HSE06's by our DFT code. These values leave out spin–orbit coupling, which narrows the ground state's gap by 0.02 eV.", "As the Fermi level rises through the gap, the defect's charge goes from 0 to −1. (0/−1) is shallow: no deeper state of its hole was found, and a hydrogen-like model with a calculated band mass of 0.64 free-electron masses binds it by roughly 0.1 eV. No positive state was found to be stable in the gap (though +1 misses by only 0.05 eV).", "Counting from the valence-band top, the study from r²SCAN+rVV10's energies, in the same gap, has (0/−1) shallow, about 0.1 eV from the valence-band top by a hydrogen-like model.", "At a charge of −1, its 4 nearest S (at first 2.52 to 2.55 Å away) move about 0.2 Å inwards.", "In HSE06 some of the charge is in a band at a charge of 0, so that state is left out.", "These further numbers aren't settled. A state at a charge of 0 isn't counted, since some of the charge is in a band. If it is counted, then by HSE06's own states, at +1, 0 and −1, (+1/0) lies 0.00 eV above the valence-band top, and (0/−1) lies 0.05 eV above the valence-band top. The energy of so spread a hole depends on the cell. At its one k-point, the perfect crystal's highest filled level lies 0.20 eV below the valence-band top, and the hole gains up to 0.11 eV by exchange with itself."], "on_the_method": {"known_error": "This sort of defect wasn't checked systematically, but donors' levels deeper than 0.1 eV were 0.3 eV from measured ones on average, and anion vacancies' 0.5 eV."}}, "run_times": {"this_property": ["Our DFT code, r²SCAN single point (16 atoms, 36 k-points): 19 s on 4 vCPUs (AMD EPYC).", "Our DFT code, r²SCAN single point (16 atoms, 96 k-points): 12 s on 16 vCPUs (AMD EPYC).", "Our DFT code, r²SCAN single point with band energies (16 atoms, 72 k-points, bands at 127 k-points): 30 s on 16 vCPUs (AMD EPYC).", "Our DFT code, r²SCAN single point with band energies, 2 runs (16 atoms): 30 s (54 k-points, bands at 4 k-points) and 36 s (72 k-points, bands at 5 k-points) on 4 vCPUs (AMD EPYC).", "Our DFT code, HSE06 single point (16 atoms, 54 k-points): 2.7 min on 32 vCPUs (AMD EPYC).", "Our DFT code, r²SCAN DFPT Γ-point phonons, permittivity and Born charges with their ground state (16 atoms, 72 k-points, 294-point k-mesh for the density and further k-points of its own for the field's response): 7.8 min on 16 vCPUs (AMD EPYC).", "pydefect, finite-size charge corrections, 11 runs: 2 to 3 s each on 4 vCPUs (AMD EPYC), summing to 24 s.", "Its runs, timed or not, include those on the perfect crystal, and the semilocal search for the defect's structures."]}}